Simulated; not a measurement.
{"formula": "LaMg2NbN4", "space_group": "Pmn2_1", "property": "point defect", "of": {"defect": "Mg vacancy"}, "method": {"name": "r²SCAN supercell at one k-point, searched from several starting structures in PBEsol, corrected for its size, and set against HSE06's band edges", "program": "VASP 6.6.1, with our DFT code for the band edges and the permittivity, and pydefect 0.10.1 for the correction"}, "notes": ["Charges from +4 to −2 were calculated, in a supercell of 64 atoms whose images lie 10.9 Å apart. There, at one mean-value k-point, away from Γ, VASP relaxed 53 defect structures with PBEsol, and then, with r²SCAN, the best at each charge that the defect held. A relaxation stops, often at its first step in the second functional, once it is predicted to gain under 4 meV more in the first or 8 meV in the second, and that gain is counted. One that runs out of steps may have up to 50 meV left. The size correction (after Kumagai and Oba) uses a static permittivity of 11.6 to 15.5 by axis.", "At a charge of 0 or above, the vacancy's holes can bond the anions around it in many ways. So further starting structures brought those anions together, or moved one towards the empty site. The most promising new structures, if any, were also relaxed in r²SCAN, and count where it finds them clearly lower. A still lower one isn't ruled out. Much of the conduction-band bottom lies on La, whose 4f levels r²SCAN misplaces, so the defect's levels are less sure than usual.", "The remaining notes are on the crystal's structure and ground state.", "The gap in r²SCAN is typically 20 to 30% too narrow, by our tests."], "caution": "Some of these results are doubtful; see the notes after them.", "values": {"host_band_gap_eV": 3.5, "stable_charges": null, "transition_levels": [{"charges": "+3/+2", "above_valence_band_eV": null, "below_conduction_band_eV": null}, {"charges": "+2/+1", "above_valence_band_eV": null, "below_conduction_band_eV": null}, {"charges": "+1/-2", "above_valence_band_eV": null, "below_conduction_band_eV": null}], "formation_energy_with_fermi_level_at_valence_band_top_eV": {"+3": 2.12, "+2": null, "+1": null, "0": 5.06, "-2": 6.83}, "formation_energy_with_fermi_level_in_mid_gap_eV": null, "growth_for_these_energies": {"favours_the_defect": "most", "chemical_potentials_from_elements_at_0_K_eV": {"Mg": -0.96}, "in_equilibrium_with": ["the phases into which the crystal would decompose, in its place", "N₂ gas at 1000 K and 1 bar", "solid LaN from our own calculations", "solid Mg₂NbN₃ from the Materials Project", "solid La₃Nb₂N₆ from the Materials Project"]}, "opposite_growth": {"chemical_potentials_from_elements_at_0_K_eV": {"Mg": -0.2}, "in_equilibrium_with": ["the phases into which the crystal would decompose, in its place", "solid Mg₂NbN₃ from the Materials Project", "solid Mg₃N₂ from the Materials Project", "solid MgNb₂N₃ from our own calculations"], "adds_to_formation_energy_eV": 0.75}, "unpaired_electrons": {"+3": 1, "-2": 0}}, "structure": {"cell": {"a": 7.4, "b": 5.938, "c": 5.465}, "sites": [["La", "2a", 0, 0.1776, 0], ["Mg", "4b", 0.2493, 0.3316, 0.4846], ["Nb", "2a", 0, 0.8056, 0.4797], ["N", "2a", 0, 0.1352, 0.5322], ["N", "2a", 0, 0.786, 0.1245], ["N", "4b", 0.2162, 0.6608, 0.6055]], "relaxed_in": "r²SCAN", "starting_structure": "a calculated one from the Alexandria database"}, "ground_state": {"method": "r²SCAN", "program": "our DFT code", "energy_above_hull_meV_per_atom": 10, "magnetic_order": "none"}, "notes_on_the_results": {"notes": ["Aligned by the mean electrostatic potential, HSE06's valence-band top lies 0.52 eV below r²SCAN's, and its conduction-band bottom 0.13 eV above r²SCAN's, whose gap is 2.85 eV with the supercell's settings. Unless it is said below, a deep level stays put while those edges move, so its depth changes by that edge's shift.", "The level (+2/+1) isn't given: a further electron may well be held like the one before it, but this method can't show how deeply. The charge of −2 may not be stable at all, since the state at a charge of +1 may lie lower.", "At a charge of −2, its 4 nearest N (at first 2.08 to 2.20 Å away) move by 0.2 to 0.4 Å outwards. At a charge of +3, with one unpaired electron and 66% of the atoms' spin on one Nb, one N atom nearby moves 2.1 Å, into the empty site, and then has 2 N at 1.33 Å.", "At a charge of 0 it or the atoms near it can rearrange, but the best such structure that was found misses being stable by 0.12 eV where it comes nearest: one N atom nearby moves 1.7 Å, and then has 1 N at 1.39 Å, while one other N atom moves 1.1 Å towards the site.", "These energies put the crystal 10 meV per atom above its competing phases of other formulas, which is within the functional's error, so it is taken as level with them, which narrows the chemical potentials' range or fixes them.", "The following capture's numbers are only for information, and aren't settled, since one of its two states is never stable. At a charge of −1 the defect can capture an electron from the conduction-band bottom, which frees 2.78 eV. The atoms then move, by 2.3 amu^½ Å in mass-weighted distance, and give 0.49 eV to phonons, so the emission peaks at 2.29 eV. Of that relaxation, 0.22 eV is the correction for the cell's size, mostly for the ions' polarisation beyond it. The motion and its forces are only those within the cell. By the forces that set off that motion, the phonons' mean energy is 60 meV, and so the Huang–Rhys factor is 8.3. That makes the band 0.40 eV wide at half its height in the cold, and 0.45 eV at 300 K. The two states' parabolas cross 2.6 eV up, which is the classical barrier to capture without light. Any error in HSE06's gap passes into these energies. This capture is at the level (−1/−2), 0.72 eV above the valence-band top and 2.78 eV below the conduction-band bottom. That isn't among the levels above, since the state at a charge of −1 misses being stable by 0.22 eV where it comes nearest. In that state the hole traps itself. 33% of its orbital is on one N, with 21% on another N nearby. The first N's bond to Nb, of 1.91 Å, lengthens by 0.03 Å, its bond to Mg, of 2.06 Å, lengthens by 0.04 Å, and its bond to La, of 2.33 Å, lengthens by 0.08 Å.", "These further numbers aren't settled. States at a charge of +4, +2 and +1 aren't counted, since this method can't put a further, loosely held hole on the same footing as the trapped first one. If they are counted, then by r²SCAN's own states, at +4, +3, +2, +1, 0, −1 and −2, without the trapped one, (+4/+3) lies 0.44 eV above the valence-band top, the metastable (+2/+1) lies 0.73 eV above the valence-band top, (+3/+1) lies 0.89 eV above the valence-band top, (+1/−2) lies 0.98 eV above the valence-band top and the metastable (+3/+2) lies 1.05 eV above the valence-band top.", "There is only a bound on the energy at a charge of +2 and +1, so the levels on either side aren't settled, and nor is the energy in mid-gap. With the Fermi level at the valence-band top, Nb on Mg's site and a distant vacancy of Nb together cost 4.0 eV less, so there this vacancy may turn into such a pair.", "These numbers aren't settled, and are only for information. The charges that came out stable are +3 and −2. With the Fermi level at the valence-band top, the formation energy came out at 5.38 eV or less at a charge of +2 and 8.67 eV or less at +1. A bound isn't a run's energy, but that of the next charge with a weakly bound carrier added. Counted from the valence-band top, the runs put the level (+3/−2) at 0.94 eV. In mid-gap the formation energy came out at 3.33 eV.", "With the Fermi level at the valence-band top, the formation energy is 6.11 eV at a charge of −1. By these runs that charge is never stable.", "N₂ is taken as no richer than at 1000 K and 1 bar, and all else is at 0 K. With the Fermi level less than 0.09 eV below the conduction-band bottom its energy is below zero, so it would form until it had pushed the Fermi level back.", "Only the nearest neighbours are listed, so longer bonds may be left out. HSE06 often makes so wide a gap too narrow, by a few tenths of an eV or, in the widest, by over 2 eV, so levels may lie further from one edge or both than is given, and one just inside the true gap may be missed. The edges' error also passes into the formation energies of charged states, and of those with a shallow or localised carrier."], "on_the_method": {"known_error": "This sort of defect wasn't checked systematically, but donors' levels deeper than 0.1 eV were 0.4 eV from measured ones on average, and anion vacancies' 0.6 eV; formation energies were 0.5 eV off for Schottky and Frenkel pairs, nearly all in halides, and a like calculation of neutral oxygen vacancies was 0.8 eV off."}}, "run_times": {"this_property": ["Our DFT code, r²SCAN single point (16 atoms, 36 k-points): 10 s on 4 vCPUs (AMD EPYC).", "Our DFT code, HSE06 single point with band energies (16 atoms, 54 k-points, bands at 2 k-points): 1.7 min on 16 vCPUs (Intel Xeon).", "Our DFT code, r²SCAN single point with band energies (16 atoms, 72 k-points, bands at 4 k-points): 28 s on 4 vCPUs (Intel Xeon).", "Our DFT code, r²SCAN DFPT Γ-point phonons, permittivity and Born charges with their ground state (16 atoms, 36 k-points, further k-points of its own for the field's response): 41 s on 16 vCPUs (Intel Xeon).", "pydefect, finite-size charge corrections, 58 runs: 2 to 4 s each on 4 vCPUs (Intel Xeon), summing to 2.1 min.", "Its runs, timed or not, include those on the perfect crystal, and any on an element, but not those behind its hull of competing phases."]}}